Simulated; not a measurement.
{"series": "A free film of ZrO2, 6 layers of cations thick, with 4 in each, at its crystal's own lattice, doped with 1 × (1 Ti for Zr) in the cell", "what_changes": "the phase and its face", "about": "These values are gathered from the members' own records, and the series may have further members that aren't given here. A pair of members is compared in the methods that have both. The methods disagree on it if two put it in opposite orders, each by more than any stated margin, and it's otherwise too close to tell if one is within that margin. Signs are counted likewise. A percentage is null where the mean size is within the margin. Agreement between methods doesn't show that they're right.", "quantities": [{"quantity": "the segregation energy from the middle to the top layer, in eV for each atom of the first-named dopant", "methods_and_checks": ["Single points, in VASP unless another code is named, on r²SCAN+rVV10 structures that the learned potential PET-MAD searched, at 0 K with static nuclei. One-shot HSE06 is HSE06's energy and levels on r²SCAN+rVV10's orbitals, without self-consistency. Each member is in the lowest form that was found to keep its phase and its dopants' depth, and their sites in those needn't be alike. r²SCAN+rVV10's segregation energies, against 4 estimated from annealed surfaces (Y in ZrO2 and Al2O3, Ca in MgO and Mg in Al2O3): 143% off on average (our mark is 50%), and 3 are too large in size; 4 of 4 have the right sign. This missed our marks. Their trends across dopants, and the solution energies, are unchecked. A search with twice the effort, from another seed, found a lower form, by over 0.05 eV a cell, in 3 of 35 of the dopants' depths that keep their phase. The largest gain was 1.05 eV a cell, or 70% of their mean solution energy."], "members": [{"member": "antipolar orthorhombic (Pbca), (001)", "note": "Its record lists doubts. Both faces are grooved, as each outer plane has only half of its cations, in ridges. The layers here are equal groups of cations in order of height, so the top one is the ridge and half of the plane under it, and the second has the rest of that plane and half of the next. The middle has that one's other half, so a dopant there can lie as near a face as one in the second layer. Depths count from halfway up the ridge.", "r²SCAN+rVV10": -0.959, "r²SCAN": -0.911, "PBEsol": -0.854, "LDA": -0.971, "one-shot HSE06": -0.953}, {"member": "monoclinic (P2₁/c), (-111)", "r²SCAN+rVV10": -0.168, "r²SCAN": -0.172, "PBEsol": -0.18, "LDA": -0.17, "one-shot HSE06": -0.228}, {"member": "monoclinic (P2₁/c), (001)", "note": "Its record lists doubts.", "r²SCAN+rVV10": -0.855, "r²SCAN": -0.844, "PBEsol": -0.839, "LDA": -0.898, "one-shot HSE06": -0.887}, {"member": "monoclinic (P2₁/c), (111)", "r²SCAN+rVV10": -0.26, "r²SCAN": -0.28, "PBEsol": -0.333, "LDA": -0.318, "one-shot HSE06": -0.395}, {"member": "polar orthorhombic (Pca2₁), (001), with 2 × (OH⁻ added on the polarisation's positive face and H⁺ added on its negative one)", "note": "Its top is the polarisation's negative face.", "r²SCAN+rVV10": -0.59, "r²SCAN": -0.594, "PBEsol": -0.579, "LDA": -0.594, "one-shot HSE06": -0.686}, {"member": "polar orthorhombic (Pca2₁), (010)", "note": "Its record lists doubts.", "r²SCAN+rVV10": -0.496, "r²SCAN": -0.492, "PBEsol": -0.559, "LDA": -0.646, "one-shot HSE06": -0.623}, {"member": "polar orthorhombic (Pca2₁), (100)", "note": "Its record lists doubts.", "r²SCAN+rVV10": -0.678, "r²SCAN": -0.646, "PBEsol": -0.883, "LDA": -1.023, "one-shot HSE06": -0.762}, {"member": "polar orthorhombic (Pca2₁), (111), with 1 × (OH⁻ added on the polarisation's positive face and H⁺ added on its negative one)", "note": "Its top is the polarisation's negative face.", "r²SCAN+rVV10": -0.243, "r²SCAN": -0.237, "PBEsol": -0.228, "LDA": -0.219, "one-shot HSE06": -0.23}, {"member": "tetragonal (P4₂/nmc), (101)", "r²SCAN+rVV10": -0.004, "r²SCAN": -0.061, "PBEsol": -0.041, "LDA": 0.107, "one-shot HSE06": -0.132}], "agreement": {"margin": 0.03, "all methods": {"on_each_member's_sign": {"agree": 8, "disagree": 1}, "on_each_pair's_order": {"agree": 30, "disagree": 3, "too_close_to_tell": 3}}, "r²SCAN against r²SCAN+rVV10": {"on_each_member's_sign": {"agree": 8, "disagree": 0, "too_close_to_tell": 1}, "on_each_pair's_order": {"agree": 35, "disagree": 0, "too_close_to_tell": 1}, "mean_difference": 0.00178, "mean_absolute_difference_as_percent_of_the_mean_size": 4.4, "mean_absolute_difference_in_changes_between_members_as_percent_of_their_mean_size": 8.7}, "PBEsol against r²SCAN+rVV10": {"on_each_member's_sign": {"agree": 8, "disagree": 0, "too_close_to_tell": 1}, "on_each_pair's_order": {"agree": 31, "disagree": 1, "too_close_to_tell": 4}, "mean_difference": -0.027, "mean_absolute_difference_as_percent_of_the_mean_size": 12.6, "mean_absolute_difference_in_changes_between_members_as_percent_of_their_mean_size": 24.2}, "LDA against r²SCAN+rVV10": {"on_each_member's_sign": {"agree": 8, "disagree": 0, "too_close_to_tell": 1}, "on_each_pair's_order": {"agree": 32, "disagree": 3, "too_close_to_tell": 1}, "mean_difference": -0.0532, "mean_absolute_difference_as_percent_of_the_mean_size": 17.6, "mean_absolute_difference_in_changes_between_members_as_percent_of_their_mean_size": 35.3}, "one-shot HSE06 against r²SCAN+rVV10": {"on_each_member's_sign": {"agree": 8, "disagree": 0, "too_close_to_tell": 1}, "on_each_pair's_order": {"agree": 34, "disagree": 0, "too_close_to_tell": 2}, "mean_difference": -0.0714, "mean_absolute_difference_as_percent_of_the_mean_size": 16.0, "mean_absolute_difference_in_changes_between_members_as_percent_of_their_mean_size": 17.2}}}, {"quantity": "the segregation energy from the middle to the second layer, in eV for each atom of the first-named dopant", "methods_and_checks": ["Single points, in VASP unless another code is named, on r²SCAN+rVV10 structures that the learned potential PET-MAD searched, at 0 K with static nuclei. One-shot HSE06 is HSE06's energy and levels on r²SCAN+rVV10's orbitals, without self-consistency. Each member is in the lowest form that was found to keep its phase and its dopants' depth, and their sites in those needn't be alike. r²SCAN+rVV10's segregation energies, against 4 estimated from annealed surfaces (Y in ZrO2 and Al2O3, Ca in MgO and Mg in Al2O3): 143% off on average (our mark is 50%), and 3 are too large in size; 4 of 4 have the right sign. This missed our marks. Their trends across dopants, and the solution energies, are unchecked. A search with twice the effort, from another seed, found a lower form, by over 0.05 eV a cell, in 3 of 35 of the dopants' depths that keep their phase. The largest gain was 1.05 eV a cell, or 70% of their mean solution energy."], "members": [{"member": "antipolar orthorhombic (Pbca), (001)", "note": "Its record lists doubts. Both faces are grooved, as each outer plane has only half of its cations, in ridges. The layers here are equal groups of cations in order of height, so the top one is the ridge and half of the plane under it, and the second has the rest of that plane and half of the next. The middle has that one's other half, so a dopant there can lie as near a face as one in the second layer. Depths count from halfway up the ridge.", "r²SCAN+rVV10": -0.291, "r²SCAN": -0.236, "PBEsol": -0.205, "LDA": -0.295, "one-shot HSE06": -0.359}, {"member": "monoclinic (P2₁/c), (-111)", "r²SCAN+rVV10": 0.004, "r²SCAN": 0.007, "PBEsol": 0.009, "LDA": 0.006, "one-shot HSE06": 0.007}, {"member": "monoclinic (P2₁/c), (001)", "note": "Its record lists doubts.", "r²SCAN+rVV10": -0.22, "r²SCAN": -0.23, "PBEsol": -0.177, "LDA": -0.167, "one-shot HSE06": -0.27}, {"member": "monoclinic (P2₁/c), (111)", "r²SCAN+rVV10": -0.156, "r²SCAN": -0.161, "PBEsol": -0.143, "LDA": -0.149, "one-shot HSE06": -0.188}, {"member": "polar orthorhombic (Pca2₁), (010)", "note": "Its record lists doubts.", "r²SCAN+rVV10": -0.324, "r²SCAN": -0.317, "PBEsol": -0.344, "LDA": -0.418, "one-shot HSE06": -0.431}, {"member": "polar orthorhombic (Pca2₁), (100)", "note": "Its record lists doubts.", "r²SCAN+rVV10": -0.099, "r²SCAN": -0.064, "PBEsol": -0.086, "LDA": -0.142, "one-shot HSE06": -0.011}, {"member": "tetragonal (P4₂/nmc), (101)", "r²SCAN+rVV10": -0.106, "r²SCAN": -0.117, "PBEsol": -0.12, "LDA": -0.121, "one-shot HSE06": -0.154}], "agreement": {"margin": 0.03, "all methods": {"on_each_member's_sign": {"agree": 5, "disagree": 0, "too_close_to_tell": 2}, "on_each_pair's_order": {"agree": 14, "disagree": 0, "too_close_to_tell": 7}}, "r²SCAN against r²SCAN+rVV10": {"on_each_member's_sign": {"agree": 6, "disagree": 0, "too_close_to_tell": 1}, "on_each_pair's_order": {"agree": 19, "disagree": 0, "too_close_to_tell": 2}, "mean_difference": 0.0106, "mean_absolute_difference_as_percent_of_the_mean_size": 10.5, "mean_absolute_difference_in_changes_between_members_as_percent_of_their_mean_size": 20.2}, "PBEsol against r²SCAN+rVV10": {"on_each_member's_sign": {"agree": 6, "disagree": 0, "too_close_to_tell": 1}, "on_each_pair's_order": {"agree": 18, "disagree": 0, "too_close_to_tell": 3}, "mean_difference": 0.018, "mean_absolute_difference_as_percent_of_the_mean_size": 16.2, "mean_absolute_difference_in_changes_between_members_as_percent_of_their_mean_size": 29.7}, "LDA against r²SCAN+rVV10": {"on_each_member's_sign": {"agree": 6, "disagree": 0, "too_close_to_tell": 1}, "on_each_pair's_order": {"agree": 16, "disagree": 0, "too_close_to_tell": 5}, "mean_difference": -0.0134, "mean_absolute_difference_as_percent_of_the_mean_size": 18.2, "mean_absolute_difference_in_changes_between_members_as_percent_of_their_mean_size": 37.7}, "one-shot HSE06 against r²SCAN+rVV10": {"on_each_member's_sign": {"agree": 5, "disagree": 0, "too_close_to_tell": 2}, "on_each_pair's_order": {"agree": 19, "disagree": 0, "too_close_to_tell": 2}, "mean_difference": -0.0306, "mean_absolute_difference_as_percent_of_the_mean_size": 33.0, "mean_absolute_difference_in_changes_between_members_as_percent_of_their_mean_size": 50.3}}}, {"quantity": "the segregation energy from the second to the top layer, in eV for each atom of the first-named dopant", "methods_and_checks": ["Single points, in VASP unless another code is named, on r²SCAN+rVV10 structures that the learned potential PET-MAD searched, at 0 K with static nuclei. One-shot HSE06 is HSE06's energy and levels on r²SCAN+rVV10's orbitals, without self-consistency. Each member is in the lowest form that was found to keep its phase and its dopants' depth, and their sites in those needn't be alike. r²SCAN+rVV10's segregation energies, against 4 estimated from annealed surfaces (Y in ZrO2 and Al2O3, Ca in MgO and Mg in Al2O3): 143% off on average (our mark is 50%), and 3 are too large in size; 4 of 4 have the right sign. This missed our marks. Their trends across dopants, and the solution energies, are unchecked. A search with twice the effort, from another seed, found a lower form, by over 0.05 eV a cell, in 3 of 35 of the dopants' depths that keep their phase. The largest gain was 1.05 eV a cell, or 70% of their mean solution energy."], "members": [{"member": "antipolar orthorhombic (Pbca), (001)", "note": "Its record lists doubts. Both faces are grooved, as each outer plane has only half of its cations, in ridges. The layers here are equal groups of cations in order of height, so the top one is the ridge and half of the plane under it, and the second has the rest of that plane and half of the next. The middle has that one's other half, so a dopant there can lie as near a face as one in the second layer. Depths count from halfway up the ridge.", "r²SCAN+rVV10": -0.668, "r²SCAN": -0.675, "PBEsol": -0.649, "LDA": -0.675, "one-shot HSE06": -0.593}, {"member": "monoclinic (P2₁/c), (-111)", "r²SCAN+rVV10": -0.172, "r²SCAN": -0.179, "PBEsol": -0.189, "LDA": -0.175, "one-shot HSE06": -0.235}, {"member": "monoclinic (P2₁/c), (001)", "note": "Its record lists doubts.", "r²SCAN+rVV10": -0.635, "r²SCAN": -0.614, "PBEsol": -0.662, "LDA": -0.731, "one-shot HSE06": -0.617}, {"member": "monoclinic (P2₁/c), (111)", "r²SCAN+rVV10": -0.104, "r²SCAN": -0.119, "PBEsol": -0.191, "LDA": -0.169, "one-shot HSE06": -0.207}, {"member": "polar orthorhombic (Pca2₁), (010)", "note": "Its record lists doubts.", "r²SCAN+rVV10": -0.172, "r²SCAN": -0.175, "PBEsol": -0.215, "LDA": -0.228, "one-shot HSE06": -0.193}, {"member": "polar orthorhombic (Pca2₁), (100)", "note": "Its record lists doubts.", "r²SCAN+rVV10": -0.58, "r²SCAN": -0.582, "PBEsol": -0.797, "LDA": -0.882, "one-shot HSE06": -0.751}, {"member": "tetragonal (P4₂/nmc), (101)", "r²SCAN+rVV10": 0.102, "r²SCAN": 0.056, "PBEsol": 0.079, "LDA": 0.228, "one-shot HSE06": 0.022}], "agreement": {"margin": 0.03, "all methods": {"on_each_member's_sign": {"agree": 6, "disagree": 0, "too_close_to_tell": 1}, "on_each_pair's_order": {"agree": 15, "disagree": 4, "too_close_to_tell": 2}}, "r²SCAN against r²SCAN+rVV10": {"on_each_member's_sign": {"agree": 7, "disagree": 0}, "on_each_pair's_order": {"agree": 20, "disagree": 0, "too_close_to_tell": 1}, "mean_difference": -0.00843, "mean_absolute_difference_as_percent_of_the_mean_size": 4.2, "mean_absolute_difference_in_changes_between_members_as_percent_of_their_mean_size": 6.1}, "PBEsol against r²SCAN+rVV10": {"on_each_member's_sign": {"agree": 7, "disagree": 0}, "on_each_pair's_order": {"agree": 15, "disagree": 2, "too_close_to_tell": 4}, "mean_difference": -0.0564, "mean_absolute_difference_as_percent_of_the_mean_size": 17.8, "mean_absolute_difference_in_changes_between_members_as_percent_of_their_mean_size": 23.0}, "LDA against r²SCAN+rVV10": {"on_each_member's_sign": {"agree": 7, "disagree": 0}, "on_each_pair's_order": {"agree": 16, "disagree": 3, "too_close_to_tell": 2}, "mean_difference": -0.0576, "mean_absolute_difference_as_percent_of_the_mean_size": 26.9, "mean_absolute_difference_in_changes_between_members_as_percent_of_their_mean_size": 40.4}, "one-shot HSE06 against r²SCAN+rVV10": {"on_each_member's_sign": {"agree": 6, "disagree": 0, "too_close_to_tell": 1}, "on_each_pair's_order": {"agree": 15, "disagree": 2, "too_close_to_tell": 4}, "mean_difference": -0.0493, "mean_absolute_difference_as_percent_of_the_mean_size": 21.8, "mean_absolute_difference_in_changes_between_members_as_percent_of_their_mean_size": 27.5}}}, {"quantity": "the solution energy in the middle, against the dopants' and the host's own compounds, in eV for each atom of the first-named dopant", "methods_and_checks": ["Single points, in VASP unless another code is named, on r²SCAN+rVV10 structures that the learned potential PET-MAD searched, at 0 K with static nuclei. One-shot HSE06 is HSE06's energy and levels on r²SCAN+rVV10's orbitals, without self-consistency. Each member is in the lowest form that was found to keep its phase and its dopants' depth, and their sites in those needn't be alike. r²SCAN+rVV10's segregation energies, against 4 estimated from annealed surfaces (Y in ZrO2 and Al2O3, Ca in MgO and Mg in Al2O3): 143% off on average (our mark is 50%), and 3 are too large in size; 4 of 4 have the right sign. This missed our marks. Their trends across dopants, and the solution energies, are unchecked. A search with twice the effort, from another seed, found a lower form, by over 0.05 eV a cell, in 3 of 35 of the dopants' depths that keep their phase. The largest gain was 1.05 eV a cell, or 70% of their mean solution energy."], "members": [{"member": "antipolar orthorhombic (Pbca), (001)", "note": "Its record lists doubts. Both faces are grooved, as each outer plane has only half of its cations, in ridges. The layers here are equal groups of cations in order of height, so the top one is the ridge and half of the plane under it, and the second has the rest of that plane and half of the next. The middle has that one's other half, so a dopant there can lie as near a face as one in the second layer. Depths count from halfway up the ridge.", "r²SCAN+rVV10": 0.414, "r²SCAN": 0.404, "PBEsol": 0.364, "LDA": 0.447, "one-shot HSE06": 0.479}, {"member": "monoclinic (P2₁/c), (-111)", "r²SCAN+rVV10": 0.394, "r²SCAN": 0.387, "PBEsol": 0.349, "LDA": 0.405, "one-shot HSE06": 0.45}, {"member": "monoclinic (P2₁/c), (001)", "note": "Its record lists doubts.", "r²SCAN+rVV10": 0.272, "r²SCAN": 0.254, "PBEsol": 0.256, "LDA": 0.338, "one-shot HSE06": 0.295}, {"member": "monoclinic (P2₁/c), (111)", "r²SCAN+rVV10": 0.352, "r²SCAN": 0.357, "PBEsol": 0.302, "LDA": 0.327, "one-shot HSE06": 0.418}, {"member": "polar orthorhombic (Pca2₁), (001), with 2 × (OH⁻ added on the polarisation's positive face and H⁺ added on its negative one)", "note": "Its top is the polarisation's negative face.", "r²SCAN+rVV10": 0.282, "r²SCAN": 0.275, "PBEsol": 0.249, "LDA": 0.306, "one-shot HSE06": 0.343}, {"member": "polar orthorhombic (Pca2₁), (010)", "note": "Its record lists doubts.", "r²SCAN+rVV10": -0.009, "r²SCAN": -0.021, "PBEsol": 0.052, "LDA": 0.176, "one-shot HSE06": 0.123}, {"member": "polar orthorhombic (Pca2₁), (100)", "note": "Its record lists doubts.", "r²SCAN+rVV10": 0.135, "r²SCAN": 0.089, "PBEsol": 0.136, "LDA": 0.249, "one-shot HSE06": 0.108}, {"member": "polar orthorhombic (Pca2₁), (111), with 1 × (OH⁻ added on the polarisation's positive face and H⁺ added on its negative one)", "note": "Its top is the polarisation's negative face.", "r²SCAN+rVV10": 0.437, "r²SCAN": 0.423, "PBEsol": 0.389, "LDA": 0.447, "one-shot HSE06": 0.48}, {"member": "tetragonal (P4₂/nmc), (101)", "r²SCAN+rVV10": 0.291, "r²SCAN": 0.275, "PBEsol": 0.231, "LDA": 0.28, "one-shot HSE06": 0.301}], "agreement": {"margin": 0.03, "all methods": {"on_each_member's_sign": {"agree": 8, "disagree": 0, "too_close_to_tell": 1}, "on_each_pair's_order": {"agree": 26, "disagree": 1, "too_close_to_tell": 9}}, "r²SCAN against r²SCAN+rVV10": {"on_each_member's_sign": {"agree": 8, "disagree": 0, "too_close_to_tell": 1}, "on_each_pair's_order": {"agree": 30, "disagree": 0, "too_close_to_tell": 6}, "mean_difference": -0.0139, "mean_absolute_difference_as_percent_of_the_mean_size": 5.2, "mean_absolute_difference_in_changes_between_members_as_percent_of_their_mean_size": 8.8}, "PBEsol against r²SCAN+rVV10": {"on_each_member's_sign": {"agree": 8, "disagree": 0, "too_close_to_tell": 1}, "on_each_pair's_order": {"agree": 31, "disagree": 0, "too_close_to_tell": 5}, "mean_difference": -0.0267, "mean_absolute_difference_as_percent_of_the_mean_size": 14.1, "mean_absolute_difference_in_changes_between_members_as_percent_of_their_mean_size": 24.5}, "LDA against r²SCAN+rVV10": {"on_each_member's_sign": {"agree": 8, "disagree": 0, "too_close_to_tell": 1}, "on_each_pair's_order": {"agree": 29, "disagree": 0, "too_close_to_tell": 7}, "mean_difference": 0.0452, "mean_absolute_difference_as_percent_of_the_mean_size": 18.5, "mean_absolute_difference_in_changes_between_members_as_percent_of_their_mean_size": 46.0}, "one-shot HSE06 against r²SCAN+rVV10": {"on_each_member's_sign": {"agree": 8, "disagree": 0, "too_close_to_tell": 1}, "on_each_pair's_order": {"agree": 29, "disagree": 0, "too_close_to_tell": 7}, "mean_difference": 0.0477, "mean_absolute_difference_as_percent_of_the_mean_size": 18.7, "mean_absolute_difference_in_changes_between_members_as_percent_of_their_mean_size": 30.9}}}, {"quantity": "the solution energy in the top layer, against the dopants' and the host's own compounds, in eV for each atom of the first-named dopant", "methods_and_checks": ["Single points, in VASP unless another code is named, on r²SCAN+rVV10 structures that the learned potential PET-MAD searched, at 0 K with static nuclei. One-shot HSE06 is HSE06's energy and levels on r²SCAN+rVV10's orbitals, without self-consistency. Each member is in the lowest form that was found to keep its phase and its dopants' depth, and their sites in those needn't be alike. r²SCAN+rVV10's segregation energies, against 4 estimated from annealed surfaces (Y in ZrO2 and Al2O3, Ca in MgO and Mg in Al2O3): 143% off on average (our mark is 50%), and 3 are too large in size; 4 of 4 have the right sign. This missed our marks. Their trends across dopants, and the solution energies, are unchecked. A search with twice the effort, from another seed, found a lower form, by over 0.05 eV a cell, in 3 of 35 of the dopants' depths that keep their phase. The largest gain was 1.05 eV a cell, or 70% of their mean solution energy."], "members": [{"member": "antipolar orthorhombic (Pbca), (001)", "note": "Its record lists doubts. Both faces are grooved, as each outer plane has only half of its cations, in ridges. The layers here are equal groups of cations in order of height, so the top one is the ridge and half of the plane under it, and the second has the rest of that plane and half of the next. The middle has that one's other half, so a dopant there can lie as near a face as one in the second layer. Depths count from halfway up the ridge.", "r²SCAN+rVV10": -0.545, "r²SCAN": -0.507, "PBEsol": -0.49, "LDA": -0.524, "one-shot HSE06": -0.474}, {"member": "monoclinic (P2₁/c), (-111)", "r²SCAN+rVV10": 0.226, "r²SCAN": 0.215, "PBEsol": 0.169, "LDA": 0.236, "one-shot HSE06": 0.221}, {"member": "monoclinic (P2₁/c), (001)", "note": "Its record lists doubts.", "r²SCAN+rVV10": -0.582, "r²SCAN": -0.59, "PBEsol": -0.583, "LDA": -0.56, "one-shot HSE06": -0.592}, {"member": "monoclinic (P2₁/c), (111)", "r²SCAN+rVV10": 0.093, "r²SCAN": 0.078, "PBEsol": -0.032, "LDA": 0.01, "one-shot HSE06": 0.023}, {"member": "polar orthorhombic (Pca2₁), (001), with 2 × (OH⁻ added on the polarisation's positive face and H⁺ added on its negative one)", "note": "Its top is the polarisation's negative face.", "r²SCAN+rVV10": -0.308, "r²SCAN": -0.319, "PBEsol": -0.33, "LDA": -0.287, "one-shot HSE06": -0.343}, {"member": "polar orthorhombic (Pca2₁), (010)", "note": "Its record lists doubts.", "r²SCAN+rVV10": -0.506, "r²SCAN": -0.512, "PBEsol": -0.507, "LDA": -0.47, "one-shot HSE06": -0.5}, {"member": "polar orthorhombic (Pca2₁), (100)", "note": "Its record lists doubts.", "r²SCAN+rVV10": -0.543, "r²SCAN": -0.556, "PBEsol": -0.747, "LDA": -0.774, "one-shot HSE06": -0.654}, {"member": "polar orthorhombic (Pca2₁), (111), with 1 × (OH⁻ added on the polarisation's positive face and H⁺ added on its negative one)", "note": "Its top is the polarisation's negative face.", "r²SCAN+rVV10": 0.194, "r²SCAN": 0.186, "PBEsol": 0.16, "LDA": 0.229, "one-shot HSE06": 0.25}, {"member": "tetragonal (P4₂/nmc), (101)", "r²SCAN+rVV10": 0.287, "r²SCAN": 0.214, "PBEsol": 0.19, "LDA": 0.387, "one-shot HSE06": 0.169}], "agreement": {"margin": 0.03, "all methods": {"on_each_member's_sign": {"agree": 8, "disagree": 1}, "on_each_pair's_order": {"agree": 30, "disagree": 3, "too_close_to_tell": 3}}, "r²SCAN against r²SCAN+rVV10": {"on_each_member's_sign": {"agree": 9, "disagree": 0}, "on_each_pair's_order": {"agree": 31, "disagree": 0, "too_close_to_tell": 5}, "mean_difference": -0.0119, "mean_absolute_difference_as_percent_of_the_mean_size": 5.6, "mean_absolute_difference_in_changes_between_members_as_percent_of_their_mean_size": 6.2}, "PBEsol against r²SCAN+rVV10": {"on_each_member's_sign": {"agree": 8, "disagree": 1}, "on_each_pair's_order": {"agree": 30, "disagree": 1, "too_close_to_tell": 5}, "mean_difference": -0.054, "mean_absolute_difference_as_percent_of_the_mean_size": 18.1, "mean_absolute_difference_in_changes_between_members_as_percent_of_their_mean_size": 20.8}, "LDA against r²SCAN+rVV10": {"on_each_member's_sign": {"agree": 8, "disagree": 0, "too_close_to_tell": 1}, "on_each_pair's_order": {"agree": 33, "disagree": 1, "too_close_to_tell": 2}, "mean_difference": -0.00767, "mean_absolute_difference_as_percent_of_the_mean_size": 17.0, "mean_absolute_difference_in_changes_between_members_as_percent_of_their_mean_size": 22.0}, "one-shot HSE06 against r²SCAN+rVV10": {"on_each_member's_sign": {"agree": 8, "disagree": 0, "too_close_to_tell": 1}, "on_each_pair's_order": {"agree": 30, "disagree": 3, "too_close_to_tell": 3}, "mean_difference": -0.024, "mean_absolute_difference_as_percent_of_the_mean_size": 14.7, "mean_absolute_difference_in_changes_between_members_as_percent_of_their_mean_size": 18.3}}}, {"quantity": "the change in the top's vacuum level over the bottom's, with the dopants in the top layer, in eV", "methods_and_checks": [{"for": ["antipolar orthorhombic (Pbca), (001)", "monoclinic (P2₁/c), (-111)", "monoclinic (P2₁/c), (001)", "monoclinic (P2₁/c), (111)", "polar orthorhombic (Pca2₁), (010)", "polar orthorhombic (Pca2₁), (100)", "tetragonal (P4₂/nmc), (101)"], "about": "Single points, in VASP unless another code is named, on r²SCAN+rVV10 structures that the learned potential PET-MAD searched, at 0 K with static nuclei. One-shot HSE06 is HSE06's energy and levels on r²SCAN+rVV10's orbitals, without self-consistency. Each member is in the lowest form that was found to keep its phase and its dopants' depth, and their sites in those needn't be alike. It hasn't been checked against measurements. A search with twice the effort, from another seed, found a lower form, by over 0.05 eV a cell, in 3 of 35 of the dopants' depths that keep their phase. The largest gain was 1.05 eV a cell, or 70% of their mean solution energy. A doped film often has several nearly tied forms, and which is lowest can change the vacuum's step by 1 eV, or as much as its whole size."}, {"for": ["polar orthorhombic (Pca2₁), (001), with 2 × (OH⁻ added on the polarisation's positive face and H⁺ added on its negative one)", "polar orthorhombic (Pca2₁), (111), with 1 × (OH⁻ added on the polarisation's positive face and H⁺ added on its negative one)"], "about": "Single points, in VASP unless another code is named, on r²SCAN+rVV10 structures that the learned potential PET-MAD searched, at 0 K with static nuclei. One-shot HSE06 is HSE06's energy and levels on r²SCAN+rVV10's orbitals, without self-consistency. Each member is in the lowest form that was found to keep its phase and its dopants' depth, and their sites in those needn't be alike. It hasn't been checked against measurements. A search with twice the effort, from another seed, found a lower form, by over 0.05 eV a cell, in 3 of 35 of the dopants' depths that keep their phase. The largest gain was 1.05 eV a cell, or 70% of their mean solution energy. With hydrogen on the faces, the levels depend on which of several nearly tied arrangements is lowest. In 33 of our first 94 watered films with several forms, those within 0.1 eV of each other differed by over 0.5 eV in the vacuum's step, and by up to 1.9 eV, or 30% of an ionisation energy. A doped film often has several nearly tied forms, and which is lowest can change the vacuum's step by 1 eV, or as much as its whole size."}], "members": [{"member": "antipolar orthorhombic (Pbca), (001)", "note": "Its record lists doubts. Both faces are grooved, as each outer plane has only half of its cations, in ridges. The layers here are equal groups of cations in order of height, so the top one is the ridge and half of the plane under it, and the second has the rest of that plane and half of the next. The middle has that one's other half, so a dopant there can lie as near a face as one in the second layer. Depths count from halfway up the ridge.", "r²SCAN+rVV10": -0.49, "r²SCAN": -0.49, "PBEsol": -0.45, "LDA": -0.45}, {"member": "monoclinic (P2₁/c), (-111)", "r²SCAN+rVV10": 0.2, "r²SCAN": 0.21, "PBEsol": 0.19, "LDA": 0.19}, {"member": "monoclinic (P2₁/c), (001)", "note": "Its record lists doubts. ", "r²SCAN+rVV10": -0.09, "r²SCAN": -0.09, "PBEsol": -0.09, "LDA": -0.09}, {"member": "monoclinic (P2₁/c), (111)", "r²SCAN+rVV10": 0.3, "r²SCAN": 0.31, "PBEsol": 0.28, "LDA": 0.28}, {"member": "polar orthorhombic (Pca2₁), (001), with 2 × (OH⁻ added on the polarisation's positive face and H⁺ added on its negative one)", "note": "Its top is the polarisation's negative face.", "r²SCAN+rVV10": 0.02, "r²SCAN": 0.02, "PBEsol": 0.02, "LDA": 0.02}, {"member": "polar orthorhombic (Pca2₁), (010)", "note": "Its record lists doubts.", "r²SCAN+rVV10": -0.13, "r²SCAN": -0.13, "PBEsol": -0.12, "LDA": -0.13}, {"member": "polar orthorhombic (Pca2₁), (100)", "note": "Its record lists doubts.", "r²SCAN+rVV10": 0.85, "r²SCAN": 0.86, "PBEsol": 0.77, "LDA": 0.78}, {"member": "polar orthorhombic (Pca2₁), (111), with 1 × (OH⁻ added on the polarisation's positive face and H⁺ added on its negative one)", "note": "Its top is the polarisation's negative face.", "r²SCAN+rVV10": 0.12, "r²SCAN": 0.12, "PBEsol": 0.11, "LDA": 0.11}, {"member": "tetragonal (P4₂/nmc), (101)", "r²SCAN+rVV10": -0.11, "r²SCAN": -0.1, "PBEsol": -0.1, "LDA": -0.1}], "agreement": {"margin": 0.05, "all methods": {"on_each_member's_sign": {"agree": 8, "disagree": 0, "too_close_to_tell": 1}, "on_each_pair's_order": {"agree": 33, "disagree": 0, "too_close_to_tell": 3}}, "r²SCAN against r²SCAN+rVV10": {"on_each_member's_sign": {"agree": 8, "disagree": 0, "too_close_to_tell": 1}, "on_each_pair's_order": {"agree": 33, "disagree": 0, "too_close_to_tell": 3}, "mean_difference": 0.00444, "mean_absolute_difference_as_percent_of_the_mean_size": 1.7, "mean_absolute_difference_in_changes_between_members_as_percent_of_their_mean_size": 1.3}, "PBEsol against r²SCAN+rVV10": {"on_each_member's_sign": {"agree": 8, "disagree": 0, "too_close_to_tell": 1}, "on_each_pair's_order": {"agree": 33, "disagree": 0, "too_close_to_tell": 3}, "mean_difference": -0.00667, "mean_absolute_difference_as_percent_of_the_mean_size": 7.8, "mean_absolute_difference_in_changes_between_members_as_percent_of_their_mean_size": 8.3}, "LDA against r²SCAN+rVV10": {"on_each_member's_sign": {"agree": 8, "disagree": 0, "too_close_to_tell": 1}, "on_each_pair's_order": {"agree": 33, "disagree": 0, "too_close_to_tell": 3}, "mean_difference": -0.00667, "mean_absolute_difference_as_percent_of_the_mean_size": 6.9, "mean_absolute_difference_in_changes_between_members_as_percent_of_their_mean_size": 7.5}}}, {"quantity": "the segregation energy from the middle to the bottom layer, in eV for each atom of the first-named dopant", "methods_and_checks": ["Single points, in VASP unless another code is named, on r²SCAN+rVV10 structures that the learned potential PET-MAD searched, at 0 K with static nuclei. One-shot HSE06 is HSE06's energy and levels on r²SCAN+rVV10's orbitals, without self-consistency. Each member is in the lowest form that was found to keep its phase and its dopants' depth, and their sites in those needn't be alike. r²SCAN+rVV10's segregation energies, against 4 estimated from annealed surfaces (Y in ZrO2 and Al2O3, Ca in MgO and Mg in Al2O3): 143% off on average (our mark is 50%), and 3 are too large in size; 4 of 4 have the right sign. This missed our marks. Their trends across dopants, and the solution energies, are unchecked. A search with twice the effort, from another seed, found a lower form, by over 0.05 eV a cell, in 3 of 35 of the dopants' depths that keep their phase. The largest gain was 1.05 eV a cell, or 70% of their mean solution energy."], "members": [{"member": "polar orthorhombic (Pca2₁), (001), with 2 × (OH⁻ added on the polarisation's positive face and H⁺ added on its negative one)", "note": "Its top is the polarisation's negative face.", "r²SCAN+rVV10": -0.95, "r²SCAN": -0.932, "PBEsol": -0.902, "LDA": -0.965, "one-shot HSE06": -0.972}, {"member": "polar orthorhombic (Pca2₁), (111), with 1 × (OH⁻ added on the polarisation's positive face and H⁺ added on its negative one)", "note": "Its top is the polarisation's negative face.", "r²SCAN+rVV10": -0.34, "r²SCAN": -0.324, "PBEsol": -0.325, "LDA": -0.355, "one-shot HSE06": -0.371}], "agreement": {"margin": 0.03, "all methods": {"on_each_member's_sign": {"agree": 2, "disagree": 0}, "on_each_pair's_order": {"agree": 1, "disagree": 0}}, "r²SCAN against r²SCAN+rVV10": {"on_each_member's_sign": {"agree": 2, "disagree": 0}, "on_each_pair's_order": {"agree": 1, "disagree": 0}, "mean_difference": 0.017, "mean_absolute_difference_as_percent_of_the_mean_size": 2.6, "mean_absolute_difference_in_changes_between_members_as_percent_of_their_mean_size": 0.3}, "PBEsol against r²SCAN+rVV10": {"on_each_member's_sign": {"agree": 2, "disagree": 0}, "on_each_pair's_order": {"agree": 1, "disagree": 0}, "mean_difference": 0.0315, "mean_absolute_difference_as_percent_of_the_mean_size": 4.9, "mean_absolute_difference_in_changes_between_members_as_percent_of_their_mean_size": 5.4}, "LDA against r²SCAN+rVV10": {"on_each_member's_sign": {"agree": 2, "disagree": 0}, "on_each_pair's_order": {"agree": 1, "disagree": 0}, "mean_difference": -0.015, "mean_absolute_difference_as_percent_of_the_mean_size": 2.3, "mean_absolute_difference_in_changes_between_members_as_percent_of_their_mean_size": 0.0}, "one-shot HSE06 against r²SCAN+rVV10": {"on_each_member's_sign": {"agree": 2, "disagree": 0}, "on_each_pair's_order": {"agree": 1, "disagree": 0}, "mean_difference": -0.0265, "mean_absolute_difference_as_percent_of_the_mean_size": 4.1, "mean_absolute_difference_in_changes_between_members_as_percent_of_their_mean_size": 1.5}}}]}